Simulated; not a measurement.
{"formula": "YNiSi3", "space_group": "Cmmm", "property": "sound speeds, the Debye temperature, and rough estimates of the thermal conductivity", "method": {"name": "Christoffel's equation for sound, starting from the crystal as relaxed in LDA", "program": "dft", "run_in": "LDA", "by_quantity": ["Debye temperature, longitudinal speed of sound, transverse speed of sound: LDA, from the elastic constants"], "in_general": "The elastic constants, from strained cells in the ground state's own method, give the speeds and the Debye temperature. Cahill's model gives the conductivity of a glass, and Slack's formula a rough one for the crystal, with no scattering calculated and the anharmonicity guessed from Poisson's ratio. In our test on 51 measured crystals, with r²SCAN's elastic constants, Slack's was typically off by a factor of 2.6, either way. The ground state's own program gives the stresses. Our own scripts fit the elastic constants to them, and apply the published formulas."}, "caution": "Some of these results are doubtful; see the notes after them.", "structure": {"cell": {"a": 3.871, "b": 20.706, "c": 3.889}, "sites": [["Y", "4i", 0, 0.1691, 0], ["Ni", "4j", 0, 0.3898, 0.5], ["Si", "4i", 0, 0.4435, 0], ["Si", "4j", 0, 0.0565, 0.5], ["Si", "4j", 0, 0.2825, 0.5]], "relaxed_in": "LDA", "starting_structure": "a calculated one from the Materials Project"}, "values": {"longitudinal_sound_speed_of_a_polycrystal_in_km/s": 7.35, "shear_sound_speed_of_a_polycrystal_in_km/s": 4.42, "Debye_mean_of_the_sound_speeds_in_km/s": 4.88, "highest_sound_speed_in_any_direction_in_km/s": 8.21, "lowest_sound_speed_in_any_direction_in_km/s": 4.23, "acoustic_impedance_of_a_polycrystal_in_MRayl": 36.3, "Debye_temperature_from_the_elastic_constants_in_K": 582, "least_lattice_thermal_conductivity_at_300_K_by_Cahill's_model_in_W/(m_K)": 1.17, "lattice_thermal_conductivity_at_300_K_by_Slack's_formula_in_W/(m_K)": null}, "notes_on_the_results": {"notes": ["Sound, from the elastic constants by the DFT code's LDA: in a polycrystal 7.35 km/s lengthwise and 4.42 in shear, from a bulk modulus of 138 GPa, a shear modulus of 96.7 GPa and a density of 4.94 g/cm³. Its acoustic impedance is 36.3 MRayl.", "The three waves' speeds in km/s are 7.30, 4.53 and 4.23 along a; 8.21, 4.53 and 4.33 along b; 6.85, 4.33 and 4.23 along c. Over all directions they range from 4.23 to 8.21.", "Debye temperature: 582 K, from a mean speed of 4.88 km/s, which is over the single crystal's directions and weights the slowest waves most.", "Cahill's model gives 1.17 W/(m K) at 300 K for the conductivity that its lattice would have as a glass, which is roughly the least that it could have.", "In LDA it is a metal, whose electrons carry and scatter heat, so Slack's estimate is left out.", "A strain moves atoms by up to 0.06 Å, so a constant may depend on the strain's size."]}, "run_times": {"this_calculation": ["LDA relaxation in a fixed cell for the elastic constants, 7 runs (10 atoms, 5,508 k-points): from 45 s (3 steps) to 3.6 min (7 steps) on 16 vCPUs (AMD EPYC), summing to 16 min.", "LDA single point for the elastic constants (10 atoms, 5,508 k-points): 18 s on 16 vCPUs (AMD EPYC).", "Together these used 4.2 vCPU-hours."]}}